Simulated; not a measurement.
{"material": "amorphous Ge₂₈Sb₁₇Se₅₅", "nominal_atomic_percent": {"Ge": 28.0, "Sb": 17.0, "Se": 55.0}, "how_its_cells_were_made": "A learned potential (a NEP) cooled 6 melts of about 100 atoms (starting temperature 1200 K) at 0.7 K/ps, under 0.3 GPa, and another, PET-MAD, annealed them. VASP, in r²SCAN+rVV10 without spin, then relaxed each glass's atoms and volume at 0 K. The melts were cooled under a load, which was chosen to bring six trial glasses near their measured densities. So fast a quench leaves more disorder than a real glass has, and the composition may really crystallise or unmix.", "cell": "Number 4 of 6. One cell's values scatter about the glass's.", "atoms_in_the_cell": {"Ge": 29, "Sb": 18, "Se": 57}, "structure": {"method": "A learned potential's quench, last relaxed in r²SCAN+rVV10 by our DFT code.", "cubic_cell_side_angstrom": 14.47, "positions_angstrom": {"Ge": [[4.3, 0.9, 0.18], [4.27, 5.06, 5.49], [7.93, 6.22, 11.29], [6.28, 12.69, 1.65], [3.45, 0.02, 6.94], [14.32, 8.31, 8.06], [9.36, 4.68, 14.41], [5.16, 7.9, 12.68], [8.18, 11.17, 7.43], [8.89, 9.11, 1.54], [11.84, 11.28, 0.22], [12.61, 2.77, 13.28], [3.54, 7.57, 3.09], [11.33, 8.35, 13.34], [12.93, 0.82, 5.35], [0.48, 9.37, 4.43], [1.52, 12.7, 4.96], [13.95, 12.97, 3.44], [0.38, 5.26, 5.27], [9.94, 0.19, 14.03], [2.39, 2.47, 6.39], [0.99, 5.13, 8.73], [5.64, 8.6, 8.67], [4.36, 9.61, 14.4], [4.09, 0.87, 11.05], [9.57, 2.92, 11.1], [0.9, 9.1, 0.44], [6.55, 14.0, 8.45], [6.44, 5.44, 2.6]], "Sb": [[9.88, 8.11, 8.18], [11.66, 3.49, 8.3], [1.26, 11.5, 9.49], [6.49, 13.02, 12.22], [2.09, 0.96, 2.61], [0.6, 1.47, 11.67], [0.7, 4.43, 1.5], [2.13, 9.12, 10.88], [4.66, 12.19, 8.1], [10.65, 9.15, 3.7], [6.1, 11.34, 5.82], [12.43, 13.24, 11.18], [5.92, 5.96, 9.59], [9.39, 6.6, 4.44], [9.68, 2.38, 5.52], [7.12, 13.81, 4.68], [9.95, 12.91, 4.2], [14.25, 6.25, 12.37]], "Se": [[10.06, 6.83, 10.53], [12.7, 12.85, 5.6], [4.11, 9.76, 2.32], [7.83, 3.97, 12.4], [6.35, 1.07, 10.33], [6.62, 1.03, 6.58], [8.15, 6.82, 6.75], [10.92, 7.64, 1.42], [4.24, 7.44, 5.36], [8.72, 12.35, 1.87], [13.07, 5.01, 14.41], [0.94, 4.15, 11.16], [2.21, 8.19, 8.29], [6.31, 4.21, 4.65], [7.47, 7.65, 13.16], [4.38, 2.19, 2.12], [8.73, 13.1, 8.71], [13.54, 4.12, 3.5], [11.28, 4.44, 5.89], [3.69, 13.71, 4.54], [2.77, 13.66, 0.76], [10.14, 10.48, 13.13], [11.51, 4.14, 11.56], [10.17, 10.5, 6.4], [1.74, 6.9, 13.84], [13.51, 10.1, 9.42], [13.3, 8.48, 5.89], [13.89, 10.64, 2.75], [3.94, 4.07, 7.58], [4.29, 5.97, 11.6], [2.35, 1.33, 9.59], [0.15, 3.22, 7.32], [2.24, 10.45, 5.52], [3.81, 2.37, 12.86], [10.83, 0.99, 3.6], [6.36, 11.0, 14.13], [10.67, 2.5, 0.36], [1.03, 13.85, 6.97], [3.94, 13.11, 11.83], [13.45, 9.76, 13.37], [12.4, 13.78, 13.74], [13.23, 6.37, 8.89], [2.44, 10.62, 13.5], [4.31, 5.9, 1.58], [11.17, 1.05, 7.25], [9.03, 3.42, 8.87], [0.63, 2.02, 0.64], [9.58, 0.61, 11.57], [7.94, 9.57, 9.32], [7.32, 7.6, 3.16], [4.8, 9.59, 10.87], [7.69, 3.77, 1.55], [6.6, 0.2, 14.31], [1.15, 7.33, 3.26], [13.14, 0.98, 9.99], [0.48, 12.7, 11.7], [2.45, 4.1, 4.26]]}}, "density": {"method": "The volume that VASP's r²SCAN+rVV10 gave after the learned potential's quench.", "known_error": "It was about 4% under the measured density in 32 chalcogenide glasses and films.", "g_per_cm3": 4.82}, "thermal_conductivity": {"method": "Calculated by the harmonic theory of Allen and Feldman, in r²SCAN+rVV10 without spin, by our plane-wave PAW DFT code. That relaxed the cell's atoms again at its volume, to 0.003 eV/Å, and found its force constants by perturbation theory, at 300 eV and Γ. They were interpolated to 4×4×4 wavevectors, with the long-ranged forces of the Born charges. A mode's diffusivity sums its couplings to the others by the heat flux, and we gave that sum's delta function a Gaussian's standard deviation of 0.36 meV, which is four spacings of the lower half of the modes. The modes have Bose–Einstein statistics, and the structure is frozen at every temperature. Anharmonicity, the long free paths of sound waves, any electrons' heat and a film's interfaces are left out.", "known_error": "It usually reads low, and it failed its check on changes. For about 35 chalcogenide glasses and films at room temperature, it gave a median of about 0.75 of the measured value, and 0.6 to 1.15 for eight in ten. Most bulk selenides read about 0.7, as did Ge₂Sb₂Te₅, the best-measured film, while one laboratory's films and two Te-rich glasses mostly read high. It followed the changes among bulk Ge–Ga–Se glasses, but among like tellurides it did worse than assuming none. Other temperatures are unchecked, and many such glasses soften or crystallise below 600 K.", "at_300_k_w_per_m_k": 0.151, "along_x_y_and_z_at_300_k_w_per_m_k": [0.146, 0.148, 0.16], "by_temperature_w_per_m_k": {"100 K": 0.137, "150 K": 0.145, "200 K": 0.149, "250 K": 0.15, "300 K": 0.151, "400 K": 0.152, "500 K": 0.153, "600 K": 0.153}}, "dielectric_response": {"method": "Perturbation theory in r²SCAN+rVV10 by our DFT code, on one shifted k-point, with the ions' part from the harmonic modes at Γ. One soft mode can dominate that part in a cell.", "known_error": "These weren't checked against measurements, and defect levels in a quenched cell's gap can inflate them. In 99 chalcogenide cells the electronic constant was a median 6% above that of a method in VASP, and the static one 9%. In this cell, the program warned that the k-points may be too few for this response.", "electronic_dielectric_constant": 10.4, "static_dielectric_constant": 22.8, "mean_born_charges_e": {"Ge": 2.2, "Sb": 2.22, "Se": -1.82}}, "run_times": ["r²SCAN+rVV10 relaxation, perturbation theory with a field and Allen–Feldman sums in our DFT code (104 atoms): 1,307 s on 16 vCPUs (AMD EPYC)."]}